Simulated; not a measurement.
{"formula": "Ag2AuInBr6", "space_group": "R3", "property": "relaxed structure and formation energy", "method": {"name": "r²SCAN+rVV10", "program": "our DFT code", "known_error": "On layered crystals in our tests, it missed measured formation enthalpies by 0.08 eV per atom and volumes by 1.9% on average. Its competing phases and elements may have used any of our builds. Put on one zero, their energies agreed within 0.13 meV per atom in nine of ten, but about one magnetic run in fifty ended in another state."}, "notes": ["A learned potential took the relaxation's first steps, and DFT finished it. No distortion of lower symmetry was looked for, except any that an order of spins or orbitals brings, so the crystal may be unstable against one.", "The values with spin–orbit coupling rest on a further run, with no atom moved. All the others leave it out. In our tests on six compounds, our DFT code and VASP differed by 0.01 eV per atom on average in the coupling's effect on the formation energy.", "The hull is built from a list of measured and predicted phases of these elements, in the same method. Most of those were relaxed by a learned potential and then loosely by DFT, which in a few left the potential's cell as it was.", "In our tests the cohesive energies of 22 transition metals missed by 0.4 eV per atom on average, and a compound carries its elements' errors in proportion.", "A label such as Ag1 counts that element's sites, in the structure's order.", "Our list of phases has no other structure of this formula, so none was compared.", "r²SCAN+rVV10 puts Cu's and Ag's filled d levels too high, so such a compound's gap is typically 1 to 2 eV too narrow, and can close."], "values": {"formation_energy_eV_per_atom": -0.554, "energy_above_hull_meV_per_atom": 53, "cohesive_energy_eV_per_atom": 2.72, "band_gap_eV": 1.33, "gap_is_direct": false, "least_direct_gap_eV": 1.41, "density_g_per_cm3": 6.17, "volume_Å3_per_atom": 27.09, "magnetic_order": "none", "formation_energy_with_spin_orbit_eV_per_atom": -0.543, "band_gap_with_spin_orbit_eV": 1.25, "least_direct_gap_with_spin_orbit_eV": 1.32, "dimensions_of_bonding": 2, "is_polar": true, "nearest_neighbours_Å": {"Au–Br": 2.57, "Ag–Br": 2.64, "In–Br": 2.68}, "neighbours": {"Ag1": "3 Br at 2.64 Å and 1 Au at 2.88 Å [AgBr₃, with angles of 120°]", "Ag2": "6 Br (3 at 2.84 and 3 at 2.86 Å) [AgBr₆ octahedron, angles 82 to 96°]", "Au": "3 Br at 2.57 Å and 1 Ag at 2.88 Å [AuBr₃, flat, with angles of 120°]", "In": "6 Br (3 at 2.68 and 3 at 2.73 Å) [InBr₆ octahedron, angles 86 to 96°]", "Br1": "1 Au at 2.57 Å, 1 In at 2.73 Å and 1 Ag at 2.84 Å", "Br2": "2 Ag at 2.64 and 2.86 Å and 1 In at 2.68 Å"}, "lowest_mixture_of_other_formulas": [{"formula": "InBr3", "space_group": "C2/m", "share_of_atoms": 0.4, "formation_energy_eV_per_atom": -1.007, "structure_is_from": "the Materials Project"}, {"formula": "AgBr", "space_group": "Fm-3m", "share_of_atoms": 0.333, "formation_energy_eV_per_atom": -0.436, "structure_is_from": "the Materials Project"}, {"formula": "AgAuBr4", "space_group": "C2/c", "share_of_atoms": 0.2, "formation_energy_eV_per_atom": -0.293, "structure_is_by_analogy": true}, {"formula": "Au", "share_of_atoms": 0.067}], "energy_above_that_mixture_meV_per_atom": 53}, "structure": {"cell": {"a": 7.12, "c": 18.513}, "sites": [["Ag", "3a", 0, 0, 0], ["Ag", "3a", 0, 0, 0.4165], ["Au", "3a", 0, 0, 0.1557], ["In", "3a", 0, 0, 0.7397], ["Br", "9b", 0.0381, 0.6804, 0.4968], ["Br", "9b", 0.0403, 0.3417, 0.3247]], "relaxed_in": "r²SCAN+rVV10", "before_relaxation": {"source": "a calculated one from the Alexandria database", "space_group": "R3", "cell": {"a": 7.228, "c": 20.397}, "sites": [["Ag", "3a", 0, 0, 0], ["Ag", "3a", 0, 0, 0.403], ["Au", "3a", 0, 0, 0.143], ["In", "3a", 0, 0, 0.7323], ["Br", "9b", 0.0358, 0.6816, 0.4812], ["Br", "9b", 0.0399, 0.3477, 0.3219]]}}, "notes_on_the_results": {"notes": ["Through its 3 Br, Ag1 shares corners with 3 Ag (Ag–Br–Ag 106°) and 3 In. Through its 6 Br, Ag2 shares edges with 3 In, and corners with 3 Ag (Ag–Br–Ag 106°) and 3 Au. Through its 3 Br, Au shares corners with 3 Ag and 3 In. Through its 6 Br, In shares edges with 3 Ag, and corners with 3 Ag and 3 Au.", "The strongest bonds, judged by their lengths, form layers, and the shortest contact between those is Br–Br at 3.77 Å.", "The formation energy is relative to fcc Ag, fcc Au, fcc In and solid Br₂.", "No moments survive from a start with parallel spins.", "The band gap is indirect, from the zone-boundary point k = (0, 0, 1.5) to Γ. The least direct gap lies at Γ. Here k is in the reciprocal axes of the conventional cell."]}, "run_times": {"relaxation_and_ground_state": ["The learned potential PET-MAD, first guess at the structure, which DFT may not use (10 atoms): 10 s on 4 vCPUs (AMD EPYC).", "Our DFT code, r²SCAN+rVV10 single point, 2 runs (10 atoms): 15 s (3×3×3 k-mesh) and 19 s (50 k-points, spin-polarised) on 4 vCPUs (Intel Xeon).", "Our DFT code, r²SCAN+rVV10 relaxation, 2 runs (10 atoms): 8 s (50 k-points, 8 steps) and 10 s (162 k-points, 2 steps) on 16 vCPUs (Intel Xeon).", "Our DFT code, r²SCAN+rVV10 single point with band energies, 2 runs (10 atoms, 50 k-points): 10 s (bands at 6 k-points) and 22 s (bands at 40 k-points) on 4 vCPUs (Intel Xeon).", "Our DFT code, r²SCAN+rVV10+SOC single point with band energies (10 atoms, 3×3×3 k-mesh, bands at 10 k-points): 11 s on 16 vCPUs (Intel Xeon).", "Together these used 13 vCPU-minutes."]}}